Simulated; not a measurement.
{"property": "capture of carriers at a defect's level", "host": "rock-salt MgO", "formula": "MgO", "space_group": "Fm-3m", "defect": "Ni on a site of Mg", "symbol": "Ni_Mg", "level": "(+1/0)", "series": ["Capture at the levels of Ni_Mg in rock-salt MgO", "Capture at the (+1/0) level of Ni_Mg in rock-salt MgO, alone and with a neighbouring defect", "Capture at the (+1/0) level of defects on a site of Mg in rock-salt MgO", "Capture at the (+1/0) level of Ni on a cation's site, in several hosts"], "method": "Every value is calculated by DFT, and not measured, in our plane-wave PAW DFT code. Each is under its method's name: the screened hybrid HSE06; DD-r²SCAN, which is r²SCAN with a share of 1/ε∞ = 0.333 of unscreened exact exchange; the middle-range hybrid HISS; or plain r²SCAN, whose gap is too narrow. The cell has 160 sites, on r²SCAN's lattice, with one mean-value k-point and smooth cutoffs centred on 510 eV (HSE06 and HISS) and 540 eV (DD-r²SCAN and r²SCAN). Each charge's start came from a search of many sites, shapes and spins in r²SCAN and HSE06. HSE06 relaxed those starts. To find two states that a downhill path joins, one charge's structure is then given the other charge and relaxed. Each method relaxed both states at those spins, and followed each along the line through the minima, with closed shells kept unpolarised. Lower electronic states were searched for at both minima's structures, and not at the other points. The points take a looser SCF tolerance than the default, which moved a test's energy by under 0.2 meV. Where the carrier leaves its orbital on the defect, the difference of the two curves is extended as a straight line. Levels have Kumagai and Oba's correction (Phys. Rev. B 89, 195205), and count from that method's own band edges. The ions beyond the cell are added, as a second vibration that a point charge displaces, to the relaxation energies, Huang–Rhys factors, light, barriers and cross-sections. Cross-sections follow Alkauskas, Yan and Van de Walle (Phys. Rev. B 90, 075202), on each method's anharmonic curves. All take HSE06's electron–phonon coupling with the bands within 26 meV of the edge, uncorrected for the cell's charge, and a point charge's Sommerfeld factor at HSE06's harmonic mean mass. That analysis is by our own code. There is no spin–orbit coupling, dispersion term, vibrational entropy or narrowing of the gap by vibrations.", "lab_check": {"result": "This kind missed most of the marks that were set before it was compared with measurements. Only its levels passed. The figures are HSE06's, mostly for Si, Ge and GaN, and no gate oxide or silicon nitride was checked.", "levels": "Passed in HSE06 and DD-r²SCAN, and missed in the other two. 55 of 57 were found, and missed by 0.13 eV on average (10% of the gap), and by up to 0.67. DD-r²SCAN's missed by 0.13, HISS's by 0.18 and r²SCAN's by 0.28. Differences within a host missed by 0.14 eV, which is 90% of their mean size, though those over 0.2 eV had the right sign in 93% of pairs. The only three in oxides (Ga₂O₃ and ZnO) were all about 0.4 eV too shallow (34 to 71% of their depth). HSE06's gaps of GaN and AlN are 8% too narrow, and the other hybrids' 5 to 16% too wide. Oxides' gaps may be further off.", "relaxation_energies": "Missed. 20 were too large by 0.17 eV on average (53% of the measured mean), as an offset and not a factor, and the other hybrids' were larger still. In GaN about 0.07 eV of that comes from how the measured ones are defined. Changes within a host were good to 28%, and those over 0.1 eV had the right sign in 96% of pairs. Ten phonon energies were 37% too low, largely as they leave out the ions beyond the cell.", "light": "Missed. All 16 energies were too low, by 0.45 eV on average (17%; DD-r²SCAN's missed by 12% and HISS's by 11%) and by up to 1.3 in ZnO, though changes over 0.2 eV within a host all had the right sign. Ten widths in GaN were within 11% on average, but their order was unreliable.", "cross_sections": "Missed badly. 30 of 44 got a value. The 16 that release under three times their relaxation energy were off by a median factor of 10, and by up to 10⁵. The other 14 were off by a median factor of about 6,000, and by up to 10¹⁰ or more, nearly all too low, as were all 7 at attractive centres.", "barriers": "Missed. The cross-sections' own had a value for only 11, which missed by 0.02 eV on average, or as much as their size. Of the 16 classical barriers on the curves, 8 were under 0.1 eV, and the rest were 0.12 to 2.3 eV. So a high barrier or a small cross-section here doesn't show that the real capture is slow."}, "known_error": "A random sample, of 69 levels of 25 defects, was repeated in HSE06 in a cell about twice as large, at one k-point. In gaps over 2 eV the levels moved by 0.3% of the gap on average, the relaxation energies by 1.5% of their mean and the barriers by 5% of theirs. In narrower gaps those were 1.3%, 7% and 27%, the last mostly in a few cases. Cross-sections typically moved under twofold, but at worst by over 10⁵ (in Ge). By the later, fuller set of those repeats, about one in nine distances between the minima, and one in seven Huang–Rhys factors, moved by 10% or more. Searching 26 crossings in all coordinates changed their barriers by about 20% of their mean, and lowered 5 by over 0.1 eV. In a small cell, VASP's HSE06 repeated 172 sums of the two relaxation energies to 0.3% of their mean in the wider gaps, and to 0.5% in the narrower. In one more it ended in another electronic state, and was 55% higher. A barrier that rests on an extended curve is rough. Searching 47 defects again, with three times the random moves, found a state that was over 0.1 eV lower at 5 of their 154 stable charges (3%), all in oxides.", "definitions": "Q is the mass-weighted distance along the straight line from the higher charge's minimum (x = 0) to the lower's (x = 1). A charge's relaxation energy is its energy at the other's structure above its own minimum. Its phonon energy is from the cell's curvature along Q about that minimum, and its Huang–Rhys factor counts the phonons in its relaxation. A barrier on the curves is the least classical energy at which the two states meet, with the carrier at its band's edge. Tunnelling or a crossing off the line can make a real activation energy far lower, and a repulsive centre's field adds to it. Marcus's is (released − λ)²/4λ, for the mean relaxation energy λ, where the two are within twofold. A capture is inverted if it releases more than the final charge's relaxation energy. Light's energies are vertical ones, between the level and that band's edge. They're given where they lie in the gap and both charges keep the carrier on the defect, and don't show that it glows. A width is at half height, for a Gaussian. It takes one vibration along the line for all those in the cell, and so is narrower than they would give wherever soft and stiff ones both take part. A cross-section is for direct capture by many phonons alone, into one final structure, and is the coefficient over √(3kT/m), with the density-of-states mass. It leaves out capture through excited or hydrogen-like states, other vibrations, Auger capture and light, so a real one can be far larger. The carrier is taken to be in its band, though many oxides trap holes by themselves. A host's atom between the sites, with an empty site beside it, has sometimes just swung aside by about 1 Å, with its bonds whole. A small v is a vacancy.", "notes_with_values_in_HSE06_unless_they_name_another_method": ["Some of these results are doubtful; see the notes after them."], "band_gap_eV": {"HSE06": 6.54, "DD-r²SCAN": 8.62, "HISS": 7.81, "r²SCAN": 5.69}, "level_above_valence_band_eV": {"HSE06": 1.01, "DD-r²SCAN": 1.45, "HISS": 1.28, "r²SCAN": 0.72}, "distance_between_the_minima_u½Å": {"HSE06": 1.55, "DD-r²SCAN": 1.59, "HISS": 1.63, "r²SCAN": 1.41}, "longest_move_of_an_atom_Å": {"HSE06": 0.17, "DD-r²SCAN": 0.17, "HISS": 0.18, "r²SCAN": 0.15}, "part_of_each_relaxation_energy_from_ions_beyond_the_cell_eV": 0.42, "states": [{"charge": 1, "net_spin_μB": 1, "structure_in_HSE06": "One Ni lies on a 6-fold site of Mg, with 6 O at 1.94 to 2.13 Å.", "relaxation_is_a_rough_one_from_an_extended_curve_in": "r²SCAN", "relaxation_energy_eV": {"HSE06": 1.28, "DD-r²SCAN": 1.28, "HISS": 1.44, "r²SCAN": 1.13}, "phonon_energy_meV": {"HSE06": 61, "DD-r²SCAN": 59, "HISS": 63, "r²SCAN": 59}, "Huang_Rhys_factor": {"HSE06": 19.0, "DD-r²SCAN": 19.0, "HISS": 21.0, "r²SCAN": 17.0}}, {"charge": 0, "net_spin_μB": 2, "structure_in_HSE06": "One Ni lies on a 6-fold site of Mg, with 6 O at 2.11 Å.", "relaxation_energy_eV": {"HSE06": 1.56, "DD-r²SCAN": 1.66, "HISS": 1.74, "r²SCAN": 1.37}, "phonon_energy_meV": {"HSE06": 62, "DD-r²SCAN": 63, "HISS": 63, "r²SCAN": 63}, "Huang_Rhys_factor": {"HSE06": 23.0, "DD-r²SCAN": 24.0, "HISS": 25.0, "r²SCAN": 20.0}}], "electron_capture": {"reaction": "Ni_Mg(+1) + e⁻ → Ni_Mg(0)", "centre": "attractive", "energy_released_eV": {"HSE06": 5.53, "DD-r²SCAN": 7.17, "HISS": 6.53, "r²SCAN": 4.97}, "barrier_on_the_curves_eV": {"DD-r²SCAN": "over 2.5", "HISS": "over 2.5"}, "Marcus's_barrier_eV": {"HSE06": "over 2.5", "DD-r²SCAN": "over 2.5", "HISS": "over 2.5", "r²SCAN": "over 2.5"}, "emitted_light_eV": {"HSE06": 3.97, "DD-r²SCAN": 5.51, "HISS": 4.79, "r²SCAN": 3.61}, "its_width_at_0_K_eV": {"HSE06": 0.8, "DD-r²SCAN": 0.84, "HISS": 0.85, "r²SCAN": 0.76}, "absorbed_light_that_frees_the_carrier_eV": {"DD-r²SCAN": 8.45}, "doubts_on_the_cross_section": "In HSE06 the capture releases over three times its relaxation energy, where one vibration gives far too little, and other routes usually take over. The coupling along the line is very weak, as it is where symmetry forbids it, so other vibrations, or a band just past the edge, may carry the capture. An attractive centre often captures much faster through its hydrogen-like states.", "direct_multiphonon_cross_section_at_300_K_cm²": {"HSE06": "under 1e-24", "DD-r²SCAN": "under 1e-24", "HISS": "under 1e-24", "r²SCAN": "under 1e-24"}, "in_HSE06": {"coupling_eV_per_u½Å": 0.0017, "coupling_taken_at": "Ni_Mg(+1)", "Sommerfeld_factor_at_300_K": 9.9}}, "hole_capture": {"reaction": "Ni_Mg(0) + h⁺ → Ni_Mg(+1)", "centre": "neutral", "energy_released_eV": {"HSE06": 1.01, "DD-r²SCAN": 1.45, "HISS": 1.28, "r²SCAN": 0.72}, "barrier_rests_on_an_extended_curve_in": "HSE06, DD-r²SCAN, HISS and r²SCAN", "barrier_on_the_curves_eV": {"HSE06": 0.02, "DD-r²SCAN": 0.0, "HISS": 0.01, "r²SCAN": 0.04}, "Marcus's_barrier_eV": {"HSE06": 0.03, "DD-r²SCAN": 0.0, "HISS": 0.02, "r²SCAN": 0.06}, "emitted_light_eV": {"DD-r²SCAN": 0.17}, "absorbed_light_that_frees_the_carrier_eV": {"HSE06": 2.57, "DD-r²SCAN": 3.11, "HISS": 3.02, "r²SCAN": 2.09}, "doubts_on_the_cross_section": "The coupling along the line is very weak, as it is where symmetry forbids it, so other vibrations, or a band just past the edge, may carry the capture.", "direct_multiphonon_cross_section_at_300_K_cm²": {"HSE06": 4.5e-19, "DD-r²SCAN": 8.6e-19, "HISS": 7e-19, "r²SCAN": 2.1e-19}, "its_range_among_the_hybrids_in_decades": 0.3, "in_HSE06": {"coupling_eV_per_u½Å": 0.0004, "coupling_taken_at": "Ni_Mg(+1)", "Sommerfeld_factor_at_300_K": 1.0, "coefficient_at_300_K_cm³_per_s": 3.5e-12, "cross_section_cm²": {"150 K": 6.4e-19, "450 K": 3.5e-19}, "its_activation_energy_near_300_K_eV": -0.01}}, "agreement_between_methods": {"the_level_lies": {"in the gap's lower half": "HSE06, DD-r²SCAN, HISS and r²SCAN"}, "the_lower_barrier_on_the_curves_is": {"the hole's": "HSE06, DD-r²SCAN, HISS and r²SCAN"}, "the_electron's_capture_is": {"inverted": "HSE06, DD-r²SCAN, HISS and r²SCAN"}, "the_hole's_capture_is": {"not inverted": "HSE06, HISS and r²SCAN", "inverted": "DD-r²SCAN"}, "range_of_λ_among_the_hybrids_as_percent_of_its_mean": 11}, "atoms_in_HSE06": {"orbital_that_takes_the_carrier": "By Löwdin's projections at x = 0.5 and one k-point, which can make like atoms differ, it has 40% on Ni1 (mostly d), 13% on O1 (mostly p), 13% on O2 (mostly p), 13% on O3 (mostly p) and 13% on O4 (mostly p), and 1% on the half of the atoms that is furthest from the defect.", "bonds_and_near_distances_that_change_most_Å_from_+1_to_0": ["Mg2–O1 2.308 → 2.102", "O2–Mg1 2.307 → 2.102", "O3–Mg4 2.306 → 2.102", "Mg3–O4 2.305 → 2.102", "O2–Ni1 1.943 → 2.110", "O1–Ni1 1.943 → 2.110"], "columns": "atom | place at x = 0, in Å from the defect's middle | move to x = 1, in Å | moments at x = 0 and 1, in μB | Bader charges likewise", "nearest_atoms": ["Ni1 | 0.00 0.00 0.00 | 0.00 0.00 0.00 | 0.92 1.70 | 1.45 1.25", "O1 | 0.00 1.94 0.00 | 0.00 0.17 0.00 | -0.02 0.04 | -1.52 -1.66", "O2 | 0.00 -1.94 0.00 | 0.00 -0.17 0.00 | -0.02 0.04 | -1.52 -1.66", "O3 | 1.95 0.00 0.00 | 0.17 0.00 0.00 | -0.02 0.04 | -1.52 -1.66", "O4 | -1.95 0.00 0.00 | -0.17 0.00 0.00 | -0.02 0.04 | -1.52 -1.66", "O5 | 0.00 0.00 2.12 | 0.00 0.00 -0.02 | 0.08 0.04 | -1.64 -1.66", "O6 | 0.00 0.00 -2.12 | 0.00 0.00 0.02 | 0.08 0.04 | -1.64 -1.66", "Mg1 | 0.00 -4.25 0.00 | 0.00 0.04 0.00 | 0.00 0.00 | 1.74 1.74", "Mg2 | 0.00 4.25 0.00 | 0.00 -0.04 0.00 | 0.00 0.00 | 1.74 1.74", "Mg3 | -4.25 0.00 0.00 | 0.04 0.00 0.00 | 0.00 0.00 | 1.74 1.74", "Mg4 | 4.25 0.00 0.00 | -0.04 0.00 0.00 | 0.00 0.00 | 1.74 1.74"]}, "curves_in_HSE06": {"columns": "x | Q in u½Å | the cell's energy in eV above its own minimum, of Ni_Mg(+1) | of Ni_Mg(0). Brackets mark a point that the curve leaves out, as one charge's electrons are changing their state there or before it, and a dash one that wasn't obtained.", "points": ["-1.38 | -2.13 | 2.636 | 7.397", "-1.05 | -1.63 | 1.430 | 5.291", "-0.72 | -1.12 | 0.626 | 3.584", "-0.38 | -0.58 | 0.160 | 2.222", "0.00 | 0.00 | 0.000 | 1.141", "0.25 | 0.39 | 0.063 | 0.634", "0.50 | 0.78 | 0.242 | 0.279", "0.75 | 1.16 | 0.518 | 0.069", "1.00 | 1.55 | (0.856) | 0.000", "1.35 | 2.10 | (1.243) | 0.142", "1.72 | 2.67 | – | 0.611", "2.09 | 3.23 | – | 1.421", "2.44 | 3.78 | – | 2.633"]}, "host_crystal": {"primitive_cell_Å": ["2.1019 -2.1019 0.0000", "-2.1019 0.0000 -2.1019", "2.1019 2.1019 0.0000"], "supercell_matrix": [[1, 4, 5], [-1, -2, 3], [3, -2, -1]], "nearest_image_Å": 12.6, "means_over_directions_in_r²SCAN": {"optical_permittivity": 3.01, "static_permittivity": 9.8, "mean_longitudinal_optical_phonon_meV": 89}, "masses_of_one_band_and_valley_in_HSE06": {"electron": {"density_of_states": 0.36, "harmonic_mean": 0.36}, "hole": {"density_of_states": 2.3, "harmonic_mean": 0.86}}}, "notes_on_the_results": {"notes_with_values_in_HSE06_unless_they_name_another_method": ["In HSE06, DD-r²SCAN and HISS the carrier changes its orbital on the defect between the minima. The curves keep to one orbital, so barriers beyond that change are less sure."]}, "run_times": ["HSE06 relaxation and search for lower electronic states in our DFT code, 3 runs (160 atoms): 21 to 31 s each on one H100.", "HSE06 in our DFT code: both charges' relaxations, the points of both curves, and the searches for lower electronic states (160 atoms): 256 s on one H100.", "HSE06 relaxation of the perfect supercell, and band edges in the primitive cell, in our DFT code (160 atoms): 14 s on one H200.", "HSE06 electron–phonon couplings with the band edges in our DFT code (160 atoms): 81 s on one H100.", "DD-r²SCAN in our DFT code: both charges' relaxations, the points of both curves, and the searches for lower electronic states (160 atoms): 340 s on one H100.", "DD-r²SCAN relaxation of the perfect supercell, and band edges in the primitive cell, in our DFT code (160 atoms): 20 s on one H200.", "HISS in our DFT code: both charges' relaxations, the points of both curves, and the searches for lower electronic states (160 atoms): 254 s on one H100.", "HISS relaxation of the perfect supercell, and band edges in the primitive cell, in our DFT code (160 atoms): 35 s on one H200.", "r²SCAN in our DFT code: both charges' relaxations, the points of both curves, and the searches for lower electronic states (160 atoms): 902 s on 32 vCPUs (Intel Xeon 6975P-C).", "r²SCAN relaxation of the perfect supercell, and band edges in the primitive cell, in our DFT code (160 atoms): 13 s on 32 vCPUs (AMD EPYC)."]}